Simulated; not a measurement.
{"series": "CH2CHC(C)O*, on the clean faces of conductors", "what_changes": "the face", "about": "These values are gathered from the members' own records, and the series may have further members that aren't given here. A pair of members is compared in the methods that have both. The methods disagree on it if two put it in opposite orders, each by more than any stated margin, and it's otherwise too close to tell if one is within that margin. Signs are counted likewise. A percentage is null where the mean size is within the margin. Agreement between methods doesn't show that they're right.", "quantities": [{"quantity": "the energy of 4 CH4(g) + H2O(g) → CH2CHC(C)O* + 7.5 H2(g), in eV", "methods_and_checks": ["Plane-wave PAW DFT. rev-vdW-DF2 made the structures and vibrations, from starts that learned potentials proposed, and r²SCAN+rVV10, optB88-vdW and RPBE are single points on those structures. optB88-vdW is close kin to rev-vdW-DF2, so their agreement shows little, and RPBE has no dispersion, so it binds large fragments too weakly. A star marks what is adsorbed. Each fragment is alone in its cell on a clean face, where a film that grows is crowded and rough. Energies are electronic, with no zero-point energy unless they say so. Against 9 binding energies of H, O and small molecules on Ru, Rh and Ir, derived from measurements, the mean absolute error was 0.33 eV (29% of the mean size) in rev-vdW-DF2, 0.49 (43%) in r²SCAN+rVV10, 0.33 (29%) in optB88-vdW and 0.29 (25%) in RPBE. In rev-vdW-DF2, all of them were too strong. RPBE's error is mostly that of NH₃ and two alkanes, which it binds too weakly or not at all. In rev-vdW-DF2, 7 differences between them of over 0.2 eV (0.61 on average) were 25% off, and 100% had the right sign. So rev-vdW-DF2 missed our pass mark (0.2 eV and 25%, with differences under 50% off and 85% right in sign). Trends between faces are barely tested. No measured case had a halogen, a precursor or a large ligand, or was on Mo or a compound."], "members": [{"member": "Mo(321)", "rev-vdW-DF2": 2.19, "r²SCAN+rVV10": 2.52, "optB88-vdW": 2.22, "RPBE": 3.85}, {"member": "Ru(10-15)", "rev-vdW-DF2": 2.8, "r²SCAN+rVV10": 3.15, "optB88-vdW": 2.87, "RPBE": 4.56}], "agreement": {"margin": 0.05, "all methods but RPBE": {"on_each_member's_sign": {"agree": 2, "disagree": 0}, "on_each_pair's_order": {"agree": 1, "disagree": 0}}, "all methods": {"on_each_member's_sign": {"agree": 2, "disagree": 0}, "on_each_pair's_order": {"agree": 1, "disagree": 0}}, "r²SCAN+rVV10 against rev-vdW-DF2": {"on_each_member's_sign": {"agree": 2, "disagree": 0}, "on_each_pair's_order": {"agree": 1, "disagree": 0}, "mean_difference": 0.34, "mean_absolute_difference_as_percent_of_the_mean_size": 13.6, "mean_absolute_difference_in_changes_between_members_as_percent_of_their_mean_size": 3.3}, "optB88-vdW against rev-vdW-DF2": {"on_each_member's_sign": {"agree": 2, "disagree": 0}, "on_each_pair's_order": {"agree": 1, "disagree": 0}, "mean_difference": 0.05, "mean_absolute_difference_as_percent_of_the_mean_size": 2.0, "mean_absolute_difference_in_changes_between_members_as_percent_of_their_mean_size": 6.6}, "RPBE against rev-vdW-DF2": {"on_each_member's_sign": {"agree": 2, "disagree": 0}, "on_each_pair's_order": {"agree": 1, "disagree": 0}, "mean_difference": 1.71, "mean_absolute_difference_as_percent_of_the_mean_size": 68.5, "mean_absolute_difference_in_changes_between_members_as_percent_of_their_mean_size": 16.4}}}]}